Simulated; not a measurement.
{"material": "amorphous SiO₂/largely crystalline HfO₂ with an oxide layer of 75% Nd and 25% Dy", "family": "dipole layers between amorphous silica and largely crystalline hafnia", "design": {"dopant": "Dy", "codopant": "Nd", "share": 75}, "added_cations_1e14_per_cm2": {"Dy": 1.81, "Nd": 5.44}, "method": "Learned potentials made this structure. NEP89 quenched the two films, and PET-MAD relaxed them, and then, with every mass set to 25 u, melted the middle of the stack at 5000 K, held it at 3200 K for 4.5 ps, cooled it to 1400 K in 9 ps and then to 100 K, and relaxed it. r²SCAN in our DFT code at 500 eV (PAW, Γ point, dipole correction) then relaxed it for up to 12 steps, towards 0.12 eV/Å. Atoms tagged 0 stayed where the potentials put them, and those tagged 2 moved as one body. The undoped stacks' and crystalline oxides' values were calculated beforehand in our DFT code, with the same PAW files. A threshold shift is the vacuum step of a blank, which is the same stack with a layer of HfO₂, less this stack's. The learned potential is poor for open 4f shells, so it melted Y in place of Dy, and only the DFT relaxation tells the two apart. There Dy is trivalent, with its 4f electrons held in the core, so their levels are left out of the gap. The learned potential is poor for open 4f shells, so it melted La in place of Nd, and only the DFT relaxation tells the two apart. There Nd is trivalent, with its 4f electrons held in the core, so their levels are left out of the gap.", "check_against_measurements": "This method missed its check: for six elements, differences between mean shifts were 0.32 V off, where 0.25 was allowed and predicting no change gives 0.44. That supports a large change's direction, and not its size. The other quantities are unchecked. Measured with Dy alone, in other stacks: about −0.25 V from a 1 nm cap, of which an unknown share reached the interface (Van Elshocht et al., Journal of Vacuum Science and Technology B 27, 209, 2009). No measured shift was compared for Nd.", "limits": "There is no silicon channel, gate metal or fixed charge, and the layer was put at the interface by hand. The potentials have no explicit long-range electrostatics. PET-MAD's energies favour large dipoles more than r²SCAN's do, so it probably exaggerates differences between layers. The slab's free faces can set its gap. The melt's height is fixed by an assumed volume for each oxide, which the added thickness mostly repeats.", "note": "This is one small glass. Its step scatters from glass to glass by 0.6 to 1.2 V, depending on the layer, so only the mean of many is a prediction. A state's shares are as our DFT code divides it among the atoms, and another division would give other shares.", "caution": "Some of these results are doubtful; see the notes after them.", "zero_of_the_shifts": "The blank only adds HfO₂ to HfO₂, which should shift nothing, yet its vacuum step lies 0.26 ± 0.05 V from that of the stack with no layer, for an unknown cause. So the zero of these shifts is unsure by about that much, and those from the blank were mostly more negative than the measured ones.", "threshold_shift_of_all_cells_V": {"mean": -0.584, "standard_error": 0.072, "cells": 128, "mean_from_the_stack_with_no_layer": -0.319}, "r2SCAN": {"vacuum_step_hafnia_less_silica_eV": -1.404, "slab_gap_eV": 3.959, "highest_filled_state_shares": {"Si": 0.03, "O": 0.94, "Hf": 0.0, "Nd": 0.03, "Dy": 0.0}, "lowest_empty_state_shares": {"Si": 0.01, "O": 0.41, "Hf": 0.33, "Nd": 0.25, "Dy": 0.0}, "threshold_shift_V": -0.461, "largest_force_left_eV_per_angstrom": 0.125, "dopants": {"Dy": {"effective_coordination_number": 6.37, "oxygen_bond_angstrom": 2.34, "share_of_its_oxygens_on_Si": 0.36, "share_of_its_oxygens_on_Hf": 0.71}, "Nd": {"effective_coordination_number": 4.67, "oxygen_bond_angstrom": 2.346, "share_of_its_oxygens_on_Si": 0.67, "share_of_its_oxygens_on_Hf": 0.42}}, "Si_O_Si_bridges": 40, "oxygens_on_one_Si": 16, "O_O_bonds": 0}, "structure_from_the_learned_potentials": {"cell_angstrom": [10.5, 10.5, 29.0], "elements": "Si O O O O Si O Si O O O O O O O O Si O O O O Si Si O Si Si Si Si O O O O O O O O O Si O O O Si Si O O O Si O Si Si Si Si O O Si O O O O O O O Si Si O O Si Si O Si O O O O O O O Hf O O O O O O Hf Hf Hf Hf Hf Hf Hf O O Hf Hf Hf Hf Hf Hf Hf Hf Hf Hf O O O O O Hf O O O Hf O O Hf O O O O O O O O O O O O O Hf O O Hf O O O O O Hf O O O O O Nd O O O O O O Dy Nd O O Nd O Nd Nd Nd O O Dy O", "tags": "00000110011001011111111110001000100000011011111001110100100101001111111022111212111212111222212111111221221221112122111222122212221122221112211211111111111111111111", "positions_angstrom": [[9.438, 1.567, 7.289], [3.667, 6.087, 7.448], [10.252, 8.343, 5.669], [7.912, 2.169, 7.442], [0.241, 3.894, 8.57], [9.821, 9.302, 11.842], [9.202, 5.131, 15.734], [0.986, 3.529, 7.197], [6.335, 0.138, 7.204], [6.982, 6.425, 11.844], [2.451, 9.807, 14.823], [3.45, 8.221, 8.972], [4.907, 9.695, 5.312], [1.45, 2.167, 10.671], [9.073, 8.654, 8.168], [1.971, 2.631, 16.518], [1.312, 4.543, 13.736], [5.886, 0.569, 11.508], [2.385, 3.895, 12.649], [5.372, 8.457, 11.23], [2.235, 1.401, 13.081], [6.225, 7.192, 10.673], [8.532, 0.832, 13.114], [0.259, 8.519, 12.872], [10.192, 4.965, 9.668], [6.342, 1.71, 7.559], [2.511, 9.424, 8.382], [1.383, 8.343, 5.872], [7.446, 1.316, 14.236], [2.467, 2.821, 7.319], [5.47, 8.047, 7.252], [5.261, 2.635, 6.743], [8.671, 1.928, 11.926], [9.355, 0.16, 6.508], [1.267, 4.969, 6.523], [10.402, 2.577, 6.433], [9.43, 6.233, 8.909], [3.481, 10.419, 5.724], [10.253, 1.352, 8.683], [1.851, 10.332, 9.503], [5.202, 6.484, 9.556], [2.72, 5.62, 6.202], [6.64, 6.52, 16.108], [9.068, 4.232, 10.65], [5.808, 1.818, 9.125], [3.708, 9.926, 12.466], [2.54, 2.457, 11.852], [7.583, 8.795, 5.923], [6.082, 9.27, 6.388], [5.575, 1.979, 10.734], [5.326, 9.703, 12.239], [8.855, 7.648, 9.368], [2.229, 6.995, 5.438], [10.42, 0.07, 11.05], [9.071, 9.065, 6.579], [2.196, 9.582, 5.153], [9.901, 0.636, 13.905], [1.453, 8.596, 7.478], [3.56, 4.339, 5.536], [7.299, 7.801, 9.629], [3.37, 10.364, 7.364], [9.65, 8.099, 10.716], [4.518, 7.212, 8.261], [3.714, 2.834, 6.222], [9.429, 2.538, 16.472], [8.123, 4.16, 13.174], [3.214, 0.271, 13.761], [8.104, 3.438, 11.716], [4.033, 2.374, 11.204], [0.696, 0.916, 9.943], [6.563, 3.184, 11.207], [3.457, 1.497, 5.292], [0.3, 9.876, 21.82], [3.804, 2.103, 22.028], [0.48, 5.77, 13.135], [0.38, 0.982, 18.118], [0.625, 6.042, 17.783], [7.303, 0.63, 23.409], [2.142, 3.492, 20.143], [7.299, 9.876, 21.822], [7.382, 0.968, 18.074], [7.095, 8.8, 18.098], [0.436, 8.712, 18.045], [5.551, 7.037, 23.84], [7.291, 4.891, 19.7], [3.802, 0.629, 23.408], [9.066, 2.205, 18.513], [7.358, 10.069, 19.674], [2.026, 7.442, 18.606], [2.051, 8.468, 22.305], [9.052, 3.221, 22.324], [9.05, 4.595, 23.794], [2.053, 1.78, 23.844], [0.323, 4.268, 16.358], [5.552, 8.467, 22.304], [0.287, 10.046, 19.665], [2.146, 2.191, 18.547], [5.658, 2.228, 18.474], [5.393, 7.543, 18.46], [3.812, 4.883, 19.7], [3.835, 10.168, 19.708], [7.301, 5.887, 23.419], [3.801, 5.887, 23.418], [5.617, 0.74, 19.908], [9.051, 7.036, 23.84], [5.55, 9.841, 23.772], [5.49, 8.73, 20.149], [2.049, 4.595, 23.793], [5.552, 3.219, 22.325], [9.02, 5.992, 19.547], [6.233, 5.152, 15.353], [3.676, 8.782, 18.188], [0.301, 5.886, 23.418], [5.868, 2.357, 16.372], [3.799, 4.627, 21.839], [0.302, 0.63, 23.408], [9.063, 3.513, 20.201], [5.558, 3.507, 20.151], [3.674, 6.276, 18.111], [0.3, 4.628, 21.838], [5.551, 4.595, 23.793], [7.302, 4.629, 21.838], [2.075, 0.702, 19.956], [0.302, 2.105, 22.029], [9.054, 9.84, 23.773], [2.05, 7.036, 23.838], [5.338, 7.535, 16.261], [3.802, 7.351, 22.023], [0.3, 7.35, 22.021], [9.052, 8.466, 22.305], [3.866, 1.066, 18.132], [9.091, 0.74, 19.934], [2.053, 3.219, 22.324], [9.052, 1.779, 23.846], [7.301, 7.35, 22.022], [7.303, 2.105, 22.03], [5.561, 6.037, 19.87], [0.955, 5.572, 10.422], [0.261, 4.941, 19.759], [5.554, 1.78, 23.847], [2.052, 9.842, 23.773], [1.998, 8.701, 20.19], [9.059, 8.731, 20.037], [3.797, 9.875, 21.82], [6.172, 10.48, 15.653], [3.295, 6.882, 13.211], [3.93, 3.578, 18.128], [7.898, 7.419, 15.598], [0.316, 3.539, 18.337], [4.292, 1.142, 14.613], [2.0, 6.025, 20.045], [7.746, 3.418, 15.303], [3.162, 7.475, 15.128], [5.876, 9.405, 13.72], [8.373, 9.81, 12.426], [3.99, 3.358, 15.604], [2.06, 5.108, 15.161], [1.84, 7.232, 11.568], [0.645, 0.894, 15.579], [8.691, 6.451, 13.457], [6.964, 6.202, 17.738], [0.442, 3.376, 14.439], [9.008, 7.471, 17.914], [7.388, 3.522, 18.258]]}, "structure_after_r2SCAN": {"cell_angstrom": [10.5, 10.5, 29.0], "elements": "Si O O O O Si O Si O O O O O O O O Si O O O O Si Si O Si Si Si Si O O O O O O O O O Si O O O Si Si O O O Si O Si Si Si Si O O Si O O O O O O O Si Si O O Si Si O Si O O O O O O O Hf O O O O O O Hf Hf Hf Hf Hf Hf Hf O O Hf Hf Hf Hf Hf Hf Hf Hf Hf Hf O O O O O Hf O O O Hf O O Hf O O O O O O O O O O O O O Hf O O Hf O O O O O Hf O O O O O Nd O O O O O O Dy Nd O O Nd O Nd Nd Nd O O Dy O", "tags": "00000110011001011111111110001000100000011011111001110100100101001111111022111212111212111222212111111221221221112122111222122212221122221112211211111111111111111111", "positions_angstrom": [[9.438, 1.567, 7.289], [3.667, 6.087, 7.448], [10.252, 8.343, 5.669], [7.912, 2.169, 7.442], [0.241, 3.894, 8.57], [9.732, 9.357, 11.815], [9.356, 5.371, 15.471], [0.986, 3.529, 7.197], [6.335, 0.138, 7.204], [6.973, 6.55, 11.844], [2.579, 10.041, 14.603], [3.45, 8.221, 8.972], [4.907, 9.695, 5.312], [1.484, 2.209, 10.539], [9.073, 8.654, 8.168], [2.195, 2.96, 16.153], [1.52, 4.786, 13.413], [5.982, 0.709, 11.526], [2.554, 4.069, 12.358], [5.461, 8.629, 11.082], [2.226, 1.605, 12.944], [6.203, 7.247, 10.646], [8.525, 0.906, 13.003], [0.112, 8.523, 12.849], [10.277, 5.022, 9.626], [6.342, 1.71, 7.559], [2.511, 9.424, 8.382], [1.383, 8.343, 5.872], [7.451, 1.44, 14.098], [2.467, 2.821, 7.319], [5.47, 8.047, 7.252], [5.261, 2.635, 6.743], [8.725, 2.002, 11.824], [9.355, 0.16, 6.508], [1.267, 4.969, 6.523], [10.402, 2.577, 6.433], [9.43, 6.233, 8.909], [3.481, 10.419, 5.724], [10.253, 1.352, 8.683], [1.834, 10.292, 9.52], [5.168, 6.5, 9.576], [2.72, 5.62, 6.202], [6.794, 6.718, 15.759], [9.182, 4.333, 10.654], [5.841, 1.821, 9.107], [3.686, 10.191, 12.174], [2.596, 2.593, 11.66], [7.583, 8.795, 5.923], [6.082, 9.27, 6.388], [5.645, 2.071, 10.688], [5.298, 9.833, 12.102], [8.82, 7.632, 9.338], [2.229, 6.995, 5.438], [10.441, 0.084, 11.049], [9.071, 9.065, 6.579], [2.196, 9.582, 5.153], [9.863, 0.613, 13.804], [1.453, 8.596, 7.478], [3.56, 4.339, 5.536], [7.265, 7.74, 9.532], [3.37, 10.364, 7.364], [9.575, 8.129, 10.697], [4.518, 7.212, 8.261], [3.714, 2.834, 6.222], [9.664, 2.78, 16.107], [8.188, 4.248, 13.079], [3.305, 0.513, 13.53], [8.172, 3.518, 11.64], [4.088, 2.439, 11.058], [0.701, 0.922, 9.923], [6.632, 3.294, 11.109], [3.457, 1.497, 5.292], [0.517, 10.157, 21.392], [4.021, 2.383, 21.6], [0.602, 5.934, 12.809], [0.608, 1.223, 17.68], [0.832, 6.29, 17.381], [7.52, 0.911, 22.981], [2.366, 3.767, 19.729], [7.516, 10.157, 21.394], [7.58, 1.23, 17.668], [7.276, 9.075, 17.648], [0.63, 8.943, 17.645], [5.768, 7.318, 23.412], [7.505, 5.164, 19.26], [4.02, 0.909, 22.979], [9.288, 2.454, 18.118], [7.572, 10.319, 19.243], [2.238, 7.708, 18.176], [2.268, 8.748, 21.876], [9.269, 3.501, 21.896], [9.267, 4.875, 23.365], [2.27, 2.061, 23.416], [0.531, 4.56, 16.014], [5.769, 8.748, 21.876], [0.498, 10.293, 19.225], [2.36, 2.456, 18.144], [5.853, 2.5, 18.115], [5.597, 7.8, 18.081], [4.016, 5.163, 19.29], [4.038, 10.428, 19.288], [7.518, 6.168, 22.991], [4.018, 6.168, 22.99], [5.827, 1.004, 19.515], [9.268, 7.317, 23.411], [5.767, 10.122, 23.343], [5.713, 9.005, 19.736], [2.266, 4.875, 23.365], [5.77, 3.5, 21.897], [9.228, 6.264, 19.103], [6.296, 5.333, 15.096], [3.902, 9.051, 17.764], [0.518, 6.167, 22.989], [5.985, 2.588, 16.051], [4.016, 4.908, 21.411], [0.519, 0.911, 22.979], [9.255, 3.79, 19.777], [5.79, 3.79, 19.74], [3.887, 6.535, 17.731], [0.517, 4.909, 21.41], [5.768, 4.876, 23.365], [7.519, 4.91, 21.41], [2.279, 0.97, 19.542], [0.519, 2.386, 21.601], [9.271, 10.12, 23.344], [2.267, 7.317, 23.41], [5.534, 7.762, 15.917], [4.019, 7.631, 21.594], [0.518, 7.631, 21.593], [9.269, 8.747, 21.876], [4.089, 1.312, 17.725], [9.315, 0.997, 19.519], [2.27, 3.5, 21.896], [9.27, 2.06, 23.418], [7.518, 7.631, 21.593], [7.52, 2.386, 21.602], [5.771, 6.306, 19.492], [1.101, 5.667, 10.209], [0.465, 5.226, 19.343], [5.771, 2.06, 23.418], [2.27, 10.122, 23.345], [2.227, 8.973, 19.757], [9.255, 8.994, 19.611], [4.014, 10.156, 21.391], [6.13, 10.762, 15.487], [3.39, 7.109, 12.661], [4.147, 3.841, 17.735], [8.053, 7.574, 15.204], [0.529, 3.787, 17.967], [4.376, 1.448, 14.311], [2.197, 6.309, 19.634], [7.845, 3.592, 15.161], [3.588, 7.872, 14.57], [5.558, 9.462, 13.666], [8.272, 9.907, 12.303], [4.171, 3.683, 15.262], [2.294, 5.399, 14.787], [1.718, 7.448, 11.328], [0.838, 1.291, 15.181], [8.859, 6.525, 13.235], [7.16, 6.443, 17.38], [0.638, 3.626, 14.127], [9.222, 7.698, 17.431], [7.609, 3.787, 17.797]]}, "notes_on_the_results": {"known_limit": "Where our DFT code holds a lanthanide's 4f shell in the core, it uses pslibrary's PAW files with an added f projector. That projector was set by agreement with VASP, so a repeat in VASP isn't wholly independent. "}, "run_times": ["melt and quench of 2 cells with the learned potential PET-MAD, 64 runs (164 atoms): 2,217 to 6,336 s each on 4 vCPUs (AMD EPYC, Intel Xeon).", "r²SCAN relaxation in our DFT code, 128 runs (164 atoms): 153 to 1,060 s each on 16 vCPUs (AMD EPYC, Intel Xeon).", "HSE06 single point in our DFT code, 4 runs (164 atoms): 430 to 1,171 s each on 16 vCPUs (AMD EPYC, Intel Xeon)."]}